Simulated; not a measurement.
{"formula": "GaSb4Te7", "space_group": "P-3m1", "property": "electric field gradients and quadrupole couplings", "method": {"name": "r²SCAN+rVV10", "program": "dft", "known_error": "In our tests on 74 crystals, 83 quadrupole couplings of various elements lay typically 10% from the measured ones, and within 25% four times in five, though small ones can be far off."}, "notes": ["The gradients are for atoms at rest. Vzz is the tensor's principal value of largest size. A coupling is the size of eQVzz/h, for the isotope's tabulated quadrupole moment Q (Stone, IAEA, INDC(NDS)-0833, 2021). A site's number counts its element's sites in the structure's order.", "Spin–orbit coupling is left out, which can move the gradients at and beside Sb and Te. In our tests it moved some heavy elements' by next to nothing, and Bi's in Bi₂Se₃ by over half."], "caution": "Some of these results are doubtful; see the notes after them.", "structure": {"cell": {"a": 4.242, "c": 24.132}, "sites": [["Ga", "1a", 0, 0, 0], ["Sb", "2d", "1/3", "2/3", 0.1507], ["Sb", "2d", "1/3", "2/3", 0.4172], ["Te", "1b", 0, 0, 0.5], ["Te", "2c", 0, 0, 0.2224], ["Te", "2d", "1/3", "2/3", 0.6541], ["Te", "2d", "1/3", "2/3", 0.9316]], "relaxed_in": "r²SCAN+rVV10", "starting_structure": "a calculated one from the Alexandria database"}, "values": {"sites": {"Ga": {"Vzz_1e21_V_per_m2": 0.45, "asymmetry": 0.0, "isotope": "69Ga", "quadrupole_coupling_size_MHz": 1.84, "highest_NQR_line_MHz": 0.921}, "Sb1": {"Vzz_1e21_V_per_m2": 0.89, "asymmetry": 0.0, "Vzz_axis": "along c", "isotope": "121Sb", "quadrupole_coupling_size_MHz": 11.7, "highest_NQR_line_MHz": 3.5}, "Sb2": {"Vzz_1e21_V_per_m2": 1.78, "asymmetry": 0.0, "Vzz_axis": "along c", "isotope": "121Sb", "quadrupole_coupling_size_MHz": 23.3, "highest_NQR_line_MHz": 7.0}, "Te1": {"Vzz_1e21_V_per_m2": 13.6, "asymmetry": 0.0}, "Te2": {"Vzz_1e21_V_per_m2": null}, "Te3": {"Vzz_1e21_V_per_m2": -1.21, "asymmetry": 0.0}, "Te4": {"Vzz_1e21_V_per_m2": 4.91, "asymmetry": 0.0}}}, "ground_state": {"method": "r²SCAN+rVV10", "program": "dft", "energy_above_hull_meV_per_atom": 40, "magnetic_order": "none"}, "notes_on_the_results": {"notes": ["In 10²¹ V/m², Vzz comes out as +0.01 (asymmetry 0.00) at Te2. That isn't given as a value, since it changes much with the k-points.", "At Sb1, a coarser mesh of k-points changes the gradient by 24%.", "By Löwdin's projections, Sb1's p orbital along the axis of Vzz holds 0.92 electrons, and the two across it 0.94 each on average; Sb2's p orbital along the axis of Vzz holds 0.91 electrons, and the two across it 0.93 each on average. These counts move charge from anions to cations, so they compare only between sites with like neighbours, and to about 0.03 electron. In our tests an imbalance of under 0.2 electron followed the gradient poorly.", "At Ga, Te1, Te3 and Te4, a coarser mesh of k-points may change the gradient by up to a quarter, or by 0.04 × 10²¹ V/m² where it is small."]}, "run_times": {"this_property": ["r²SCAN+rVV10 single point with electric field gradients, 2 runs (12 atoms): 15 s (288 k-points) and 26 s (576 k-points) on 16 vCPUs.", "r²SCAN+rVV10 single point (12 atoms, 288 k-points): 17 s on 16 vCPUs (AMD EPYC).", "Together these used 15 vCPU-minutes."]}}